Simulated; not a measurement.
{"formula": "Tl2YGaBr6", "space_group": "R3", "property": "relaxed structure and formation energy", "method": {"name": "r²SCAN+rVV10", "program": "our DFT code"}, "notes": ["A learned potential took the relaxation's first steps, and DFT finished it. No distortion of lower symmetry was looked for, except any that an order of spins or orbitals brings, so the crystal may be unstable against one.", "The values with spin–orbit coupling rest on a further run, with no atom moved. All the others leave it out. In our tests on six compounds, our DFT code and VASP differed by 0.01 eV per atom on average in the coupling's effect on the formation energy.", "The hull is built from a list of measured and predicted phases of these elements, in the same method. Most of those were relaxed by a learned potential and then loosely by DFT, which in a few left the potential's cell as it was.", "In our tests the cohesive energies of 22 transition metals missed by 0.4 eV per atom on average, and a compound carries its elements' errors in proportion.", "Without spin–orbit coupling, which lowers free atoms of Tl, Pb, Bi and Po, the cohesive energy is too high.", "A label such as Tl1 counts that element's sites, in the structure's order.", "Our list of phases has no other structure of this formula, so none was compared.", "The gap of a halide in r²SCAN+rVV10 is typically 25 to 35% too narrow, by our tests.", "With spin–orbit coupling a gap in r²SCAN+rVV10 is usually too narrow, so it needn't be nearer the real one than the gap without."], "values": {"formation_energy_eV_per_atom": -1.317, "energy_above_hull_meV_per_atom": 82, "cohesive_energy_eV_per_atom": 3.41, "band_gap_eV": 3.1, "gap_is_direct": true, "least_direct_gap_eV": 3.1, "density_g_per_cm3": 5.04, "volume_Å3_per_atom": 34.49, "magnetic_order": "none", "formation_energy_with_spin_orbit_eV_per_atom": -1.279, "band_gap_with_spin_orbit_eV": 2.91, "least_direct_gap_with_spin_orbit_eV": 2.94, "dimensions_of_bonding": 3, "is_polar": true, "nearest_neighbours_Å": {"Y–Br": 2.78, "Ga–Br": 3.0, "Tl–Br": 3.28}, "neighbours": {"Tl1": "6 Br (3 at 3.28 and 3 at 3.47 Å)", "Tl2": "6 Br (3 at 3.30 and 3 at 3.41 Å)", "Y": "6 Br (3 at 2.78 and 3 at 2.80 Å) [YBr₆ octahedron, angles 87 to 94°]", "Ga": "6 Br (3 at 3.00 and 3 at 3.08 Å) [GaBr₆ octahedron, angles 81 to 105°]", "Br1": "1 Y at 2.78 Å, 1 Ga at 3.08 Å and 2 Tl at 3.30 and 3.47 Å", "Br2": "1 Y at 2.80 Å, 1 Ga at 3.00 Å and 2 Tl at 3.28 and 3.41 Å"}, "lowest_mixture_of_other_formulas": [{"formula": "Tl2YBr5", "space_group": "Pnma", "share_of_atoms": 0.6, "formation_energy_eV_per_atom": -1.586, "structure_is_by_analogy": true}, {"formula": "TlGaBr3", "space_group": "P2_1/c", "share_of_atoms": 0.25, "formation_energy_eV_per_atom": -0.938, "structure_is_from": "Alexandria"}, {"formula": "YBr3", "space_group": "C2/m", "share_of_atoms": 0.1, "formation_energy_eV_per_atom": -2.13, "structure_is_from": "the Materials Project"}, {"formula": "Ga", "share_of_atoms": 0.05}], "energy_above_that_mixture_meV_per_atom": 82}, "structure": {"cell": {"a": 8.066, "c": 18.362}, "sites": [["Tl", "3a", 0, 0, 0], ["Tl", "3a", 0, 0, 0.4822], ["Y", "3a", 0, 0, 0.7153], ["Ga", "3a", 0, 0, 0.2233], ["Br", "9b", 0.0139, 0.4136, 0.4622], ["Br", "9b", 0.0798, 0.7066, 0.2897]], "relaxed_in": "r²SCAN+rVV10", "before_relaxation": {"source": "a calculated one from the Alexandria database", "space_group": "R3", "cell": {"a": 8.032, "c": 20.379}, "sites": [["Tl", "3a", 0, 0, 0], ["Tl", "3a", 0, 0, 0.4921], ["Y", "3a", 0, 0, 0.7029], ["Ga", "3a", 0, 0, 0.2103], ["Br", "9b", 0.0131, 0.4122, 0.4442], ["Br", "9b", 0.0817, 0.7161, 0.2841]]}}, "notes_on_the_results": {"notes": ["Through its 6 Br, Tl1 shares a face with 1 Ga, edges with 3 Y, and corners with 6 Tl (Tl–Br–Tl 106 to 119°) and 3 Ga. Through its 6 Br, Tl2 shares a face with 1 Y, edges with 3 Ga, and corners with 6 Tl (Tl–Br–Tl 106 to 119°) and 3 Y. Through its 6 Br, Y shares a face with 1 Tl, edges with 3 Tl, and corners with 3 Tl and 6 Ga. Through its 6 Br, Ga shares a face with 1 Tl, edges with 3 Tl, and corners with 3 Tl and 6 Y.", "The formation energy is relative to hcp Tl, hcp Y (ferromagnetic in r²SCAN+rVV10, unlike the real metal; the moments lower that metal by about 40 meV per Y atom), α-Ga and solid Br₂.", "No moments survive from a start with parallel spins.", "The band gap is direct, at the zone-boundary point k = (0, 0, 1.5). Here k is in the reciprocal axes of the conventional cell."], "on_the_method": {"known_error": "On compounds with a large volume per atom in our tests, it missed measured formation enthalpies by 0.06 eV per atom and volumes by 1.7% on average. Its competing phases and elements may have used any of our builds. Put on one zero, their energies agreed within 0.13 meV per atom in nine of ten, but about one magnetic run in fifty ended in another state."}}, "run_times": {"relaxation_and_ground_state": ["The learned potential PET-MAD, first guess at the structure, which DFT may not use (10 atoms): 15 s on 4 vCPUs (AMD EPYC).", "Our DFT code, r²SCAN+rVV10 single point, 2 runs (10 atoms, 3×3×3 k-mesh): 10 s and 19 s (spin-polarised) on 4 vCPUs (Intel Xeon).", "Our DFT code, r²SCAN+rVV10 relaxation, 2 runs (10 atoms, 3×3×3 k-mesh): 13 s (2 steps) and 30 s (8 steps) on 4 vCPUs (Intel Xeon).", "Our DFT code, r²SCAN+rVV10 relaxation (10 atoms, 5×5×5 k-mesh, 2 steps): 9 s on 16 vCPUs (Intel Xeon).", "Our DFT code, r²SCAN+rVV10 single point with band energies (10 atoms, 3×3×3 k-mesh, bands at 48 k-points): 15 s on 16 vCPUs (Intel Xeon).", "Our DFT code, r²SCAN+rVV10 single point with band energies (10 atoms, 3×3×3 k-mesh, bands at 3 k-points): 14 s on 4 vCPUs (Intel Xeon).", "Our DFT code, r²SCAN+rVV10+SOC single point with band energies, 2 runs (10 atoms, 3×3×3 k-mesh): 10 s (with a search for the band edges over many further k-points) and 21 s (bands at 8 k-points) on 16 vCPUs (Intel Xeon).", "Together these used 21 vCPU-minutes."]}}